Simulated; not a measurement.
{"formula": "Ca4YAu5", "space_group": "P4/mmm", "property": "plasma frequency and Fermi velocity", "method": {"name": "r²SCAN", "program": "The DFT code and BoltzTraP2 26.3.1", "known_error": "In our tests on 28 metals, its plasma frequencies missed the measured ones by 13% in the median and were mostly too high, most of all in the magnets Fe and FeSn, at 1.7 and 2.6 times the measured."}, "notes": ["BoltzTraP2 interpolated the bands from 570 irreducible k-points. The sums over the Fermi surface are at 300 K, without spin–orbit coupling. The plasma frequency is Drude's, unscreened. All electrons are taken to have one mean free path λ, which isn't calculated. Correlations that make electrons heavier are left out."], "structure": {"cell": {"a": 3.604, "c": 18.037}, "sites": [["Ca", "2g", 0, 0, 0.1998], ["Ca", "2g", 0, 0, 0.4001], ["Y", "1a", 0, 0, 0], ["Au", "1d", 0.5, 0.5, 0.5], ["Au", "2h", 0.5, 0.5, 0.0921], ["Au", "2h", 0.5, 0.5, 0.3007]], "relaxed_in": "r²SCAN", "starting_structure": "a calculated one from the Alexandria database"}, "values": {"plasma_frequency_eV": 5.74, "rms_fermi_velocity_1e5_m_per_s": 6.63, "resistivity_times_mean_free_path_1e-16_ohm_m2": 10.9, "lowest_plasma_frequency_eV": 5.26, "highest_plasma_frequency_eV": 5.97, "resistivity_times_mean_free_path_along_best_axis_1e-16_ohm_m2": 10.0, "resistivity_times_mean_free_path_along_worst_axis_1e-16_ohm_m2": 13.1}, "ground_state": {"method": "r²SCAN", "program": "dft", "energy_above_hull_meV_per_atom": 35, "magnetic_order": "none"}, "notes_on_the_results": {"notes": ["The plasma frequency is 5.97 eV in the ab plane and 5.26 along c, with a root mean square of 5.74. On their own k-mesh, these sums have 0.67 states per eV and atom at the Fermi level.", "The resistivity times λ is 10.0 × 10⁻¹⁶ Ω m² in the ab plane and 13.1 along c, with a harmonic mean of 10.9."]}, "run_times": {"this_property": ["r²SCAN single point with band energies (10 atoms, 256 k-points, bands at 45 k-points): 24 s on 4 vCPUs (AMD EPYC).", "r²SCAN single point with band energies, 6 runs (10 atoms, 256 k-points): from 12 s (bands at 108 k-points) to 20 s (bands at 570 k-points) on 16 vCPUs (AMD EPYC), summing to 97 s.", "BoltzTraP2, band interpolation and Boltzmann transport, 4 runs (10 atoms): from 12 s (11 bands, 242 irreducible k-points) to 18 s (10 bands, 45 irreducible k-points) on 4 vCPUs (AMD EPYC), summing to 61 s.", "Together these used 32 vCPU-minutes."]}}